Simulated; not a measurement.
{"material": "amorphous Si₄₅Al₃₂Y₂₃ oxide", "family": "silicate, aluminate and oxynitride glasses", "design": {"Al": 32, "Mg": 0, "Sr": 0, "La": 0, "Y": 23, "Sc": 0, "Ta": 0, "Ti": 0, "nitrogen": 0}, "nominal_atomic_percent": {"Si": 16.51, "Al": 11.74, "Y": 8.44, "O": 63.3}, "method": "A learned potential (a NEP fitted to r²SCAN) cooled 16 melts of about 400 atoms from 3696 K at 7 K/ps in LAMMPS. Anions were kept from pairing in the melts, and any percentage of N in the name is of the anions. The densities and neighbours are the potential's, at 300 K, over the 16 that stayed amorphous. The mean coordination counts the anions around a cation, which lie within 2.4 Å of Al, 2.1 Å of Si and 3 Å of Y. The neighbours are counted in the same way. The rest are means over small cells, which the potential quenched faster. r²SCAN in the DFT code relaxed the atoms without spin, in a cell whose volume the potential had set, and HSE06 was run on the result. A gap lies between a cell's highest filled and lowest empty levels at Γ, so tail and defect states count. The formation energy is from the elements' crystals and O₂ and N₂ molecules, with no correction. The quench is many orders of magnitude faster than any real melt's, and the glass has no hydrogen or pores, so a deposited film may be denser or lighter. This composition may crystallise or unmix when it is really melted.", "check_against_measurements": {"summary": "This method's density was compared with 56 measurements on bulk silicate, aluminate and oxynitride glasses, of which 23 were new after the potential's last refit. It was 4% low on average and 11% low at worst, in the only glass with Ta, and a change between two glasses was off by 3.7% (root mean square). Only one glass had Ti, and every one with nitrogen also had Mg, Sr, Sc, Y or La. The number density is the same quantity over the known mean mass, so it has the same errors. No deposited film was compared, and nor was any gap, formation energy or coordination number.", "properties": {"density": {"bar": "met", "least_change_taken_as_resolved": "8%"}, "number density": {"bar": "met", "least_change_taken_as_resolved": "8%"}}}, "density_g_per_cm3": {"mean": 3.122, "standard_error": 0.015}, "atoms_per_nm3": {"mean": 73.925, "standard_error": 0.333}, "mean_coordination": {"mean": 4.658, "standard_error": 0.014}, "formation_energy_ev_per_atom": {"mean": -3.184, "standard_error": 0.009}, "r2scan_gap_ev": {"mean": 4.661, "standard_error": 0.07}, "hse06_gap_ev": {"mean": 5.723, "standard_error": 0.083}, "each_glass_density_g_per_cm3": [3.035, 3.069, 3.185, 3.147, 3.113, 3.024, 3.058, 3.115, 3.182, 3.127, 3.187, 3.133, 3.206, 3.102, 3.193, 3.075], "neighbours": {"Al": {"O": {"number": 4.23, "distance_angstrom": 1.798}}, "Si": {"O": {"number": 4.009, "distance_angstrom": 1.633}}, "Y": {"O": {"number": 6.523, "distance_angstrom": 2.376}}}, "small_cells": {"asked": 6, "relaxed": 6, "with_hse06": 6, "whose_relaxation_ended_early": 0, "with_crystalline_order": 0}, "run_times": ["a learned potential's quench at 7 K/ps in LAMMPS, 4 melts to a run, 4 runs (398 to 403 atoms): 4,813 to 4,855 s each on 4 vCPUs (AMD EPYC).", "a learned potential's quench of 6 small cells in LAMMPS (79 atoms): 268 s on 4 vCPUs (Intel Xeon).", "r²SCAN relaxation, 6 runs (79 atoms): 21 to 41 s each on 16 vCPUs (AMD EPYC).", "r²SCAN single point, 6 runs (79 atoms): 6 to 16 s each on 16 vCPUs (AMD EPYC, Intel Xeon).", "HSE06 single point, 6 runs (79 atoms): 11 to 39 s each on 16 vCPUs (AMD EPYC, Intel Xeon)."]}